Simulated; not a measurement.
{"formula": "Zn2Ga6Al3", "space_group": "R-3m", "property": "Bader charges", "method": {"name": "r²SCAN, with Bader's analysis of the density", "program": "our DFT code", "known_error": "In our tests on over 100 crystals, our DFT code's and VASP's mean charges of an element differed by 0.01 e in the median, and by about 0.3 e at most, in perchlorates, where our DFT code's match a calculation with all the electrons."}, "notes": ["Sites are numbered by element in the order of the structure's list, and are given only where an element's atoms differ by 0.05 e or more.", "A Bader charge is not an oxidation state: in a salt it's usually smaller, and in an alloy it also counts how the atoms share the space.", "Our own script averages the atoms' charges, and gives any maximum of the density on a bond between two like atoms of a non-metal or metalloid to those atoms.", "Electrons between the atoms, as in an electride, count as an atom's unless the density has a maximum there."], "values": {"mean_charges_e": {"Zn": 0.09, "Ga": -0.39, "Al": 0.71}, "charges_of_unlike_sites_e": {"Ga1": -0.42, "Ga2": -0.04, "Ga3": -0.7}, "mean_basin_volumes_Å3": {"Zn": 15.2, "Ga": 18.7, "Al": 13.6}}, "structure": {"cell": {"a": 3.032, "c": 69.139}, "sites": [["Zn", "6c", 0, 0, 0.4553], ["Ga", "6c", 0, 0, 0.0924], ["Ga", "6c", 0, 0, 0.1819], ["Ga", "6c", 0, 0, 0.3643], ["Al", "3a", 0, 0, 0], ["Al", "6c", 0, 0, 0.2716]], "relaxed_in": "r²SCAN", "starting_structure": "a calculated one from the Alexandria database"}, "ground_state": {"method": "r²SCAN", "program": "our DFT code", "energy_above_hull_meV_per_atom": 103, "magnetic_order": "none"}, "run_times": {"this_property": ["Our DFT code, r²SCAN single point with Bader charges (11 atoms, 512 k-points): 16 s on 4 vCPUs (AMD EPYC)."]}}